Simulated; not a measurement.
{"formula": "Ca4Zn", "space_group": "I4/mmm", "property": "Bader charges", "method": {"name": "r²SCAN, with Bader's analysis of an all-electron density by linearised augmented plane waves (LAPW), on the structure that was relaxed by PAW", "program": "The DFT code, after a first analysis in the DFT code", "known_error": "LAPW is used since a first analysis by PAW showed a very flat density between the atoms. There a small change of the density can create, remove or multiply the electrons outside the atoms, and the DFT code warns that even a small error or strain can change an atom's charge by over 1 e. We give no figure for LAPW's own error, and these values are for one functional, one volume and one k-mesh, and for its default basis. A larger basis can still change or remove a faint maximum."}, "notes": ["Sites are numbered by element in the order of the structure's list, and are given only where an element's atoms differ by 0.05 e or more.", "A Bader charge is not an oxidation state: in a salt it's usually smaller, and in an alloy it also counts how the atoms share the space.", "Our own script averages the atoms' charges, and gives any maximum of the density on a bond between two like atoms of a non-metal or metalloid to those atoms.", "Electrons between the atoms, as in an electride, count as an atom's unless the density has a maximum there."], "values": {"mean_charges_e": {"Ca": 0.51, "Zn": -2.04}, "charges_of_unlike_sites_e": {"Ca1": -0.12, "Ca2": 1.14}, "mean_basin_volumes_Å3": {"Ca": 32.2, "Zn": 47.4}}, "structure": {"cell": {"a": 3.777, "c": 24.702}, "sites": [["Ca", "4e", 0, 0, 0.1907], ["Ca", "4e", 0, 0, 0.4292], ["Zn", "2a", 0, 0, 0]], "relaxed_in": "r²SCAN", "starting_structure": "a calculated one from the Alexandria database"}, "ground_state": {"method": "r²SCAN", "program": "dft", "energy_above_hull_meV_per_atom": null, "magnetic_order": null}, "notes_on_the_results": {"notes": ["LAPW finds under 0.02 electrons per formula unit in maxima of the density that belong to no atom, but a small change of the density could enlarge them.", "A run by PAW on the same build, with a cutoff of 700 eV, has no electrons outside the atoms, and the same charges within 0.01 e."]}, "run_times": {"this_property": ["r²SCAN single point with Bader charges (5 atoms, 484 k-points): 19 s on 4 vCPUs (AMD EPYC).", "r²SCAN all-electron LAPW single point with Bader charges (5 atoms, 484 k-points): 87 s on 4 vCPUs (Intel Xeon).", "r²SCAN single point with Bader charges (5 atoms, 484 k-points, 700 eV cutoff): 16 s on 4 vCPUs (Intel Xeon).", "Together these used 8.1 vCPU-minutes."]}}